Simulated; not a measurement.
{"material": "amorphous SiO₂/largely crystalline HfO₂ with an oxide layer of Gd, at 10.9×10¹⁴ cations/cm²", "family": "thinner and thicker dipole layers between amorphous silica and largely crystalline hafnia", "design": {"dopant": "Gd", "codopant": null, "share": 50, "cations": 12}, "added_cations_1e14_per_cm2": {"Gd": 10.88}, "method": "Learned potentials made this structure. NEP89 quenched the two films, and PET-MAD relaxed them, and then, with every mass set to 25 u, melted the middle of the stack at 5000 K, held it at 3200 K for 4.5 ps, cooled it to 1400 K in 9 ps and then to 100 K, and relaxed it. r²SCAN in VASP at 420 eV (PAW, Γ point, dipole correction) then relaxed it for up to 12 steps, towards 0.12 eV/Å. Atoms tagged 0 stayed where the potentials put them, and those tagged 2 moved as one body. A threshold shift is the vacuum step of a blank, which is the same stack with a layer of HfO₂, less this stack's. The learned potential is poor for open 4f shells, so it melted Y in place of Gd, and only the DFT relaxation tells the two apart. There Gd is trivalent, with its 4f electrons held in the core, so their levels are left out of the gap. Our DFT code has no PAW file of Eu, Gd or Yb with 4f in the core, so VASP calculated these cells. The undoped ones are our DFT code's. The blank's layer has as many cations as this one. What HSE06 adds to the blank is taken from a blank with eight. No cell was tested for whether bonds still join the silica to the hafnia.", "check_against_measurements": "At this dose the method failed its check. With La, Al and Y, mean shifts from the blank were 0.37 V off, where predicting no shift gives 0.29, though the three came out in the measured order. From the stack with no layer, which wasn't the check's zero, they were 0.20 V off. The measured values were interpolated or scaled from other doses, and the other elements and quantities are unchecked at this one. Measured with Gd alone, in other stacks: about −0.35 V from a cap of unknown dose, though +0.11 V without the gate's silicon overlayer (Caraveo-Frescas et al., Applied Physics Letters, 2012).", "limits": "There is no silicon channel, gate metal or fixed charge, and the layer was put at the interface by hand. The potentials have no explicit long-range electrostatics. PET-MAD's energies favour large dipoles more than r²SCAN's do, so it probably exaggerates differences between layers. The slab's free faces can set its gap. The melt's height is fixed by an assumed volume for each oxide, which the added thickness mostly repeats.", "note": "This is one small glass. Its step scatters from glass to glass by 0.6 to 1.2 V, depending on the layer, so only the mean of many is a prediction. A state's shares are of its weight inside VASP's PAW spheres, and another division would give other shares.", "zero_of_the_shifts": "The blank only adds HfO₂ to HfO₂, which should shift nothing, yet its vacuum step lies 0.41 ± 0.05 V from that of the stack with no layer, for an unknown cause. So the zero of these shifts is unsure by about that much, and those from the blank were mostly more negative than the measured ones.", "threshold_shift_of_all_cells_V": {"mean": -0.701, "standard_error": 0.078, "cells": 128, "mean_from_the_stack_with_no_layer": -0.291}, "r2SCAN": {"vacuum_step_hafnia_less_silica_eV": 1.474, "slab_gap_eV": 1.988, "highest_filled_state_shares": {"O": 0.92, "Si": 0.0, "Hf": 0.08, "Gd": 0.0}, "lowest_empty_state_shares": {"O": 0.55, "Si": 0.43, "Hf": 0.0, "Gd": 0.02}, "threshold_shift_V": -1.567, "largest_force_left_eV_per_angstrom": 0.059, "dopants": {"Gd": {"effective_coordination_number": 5.59, "oxygen_bond_angstrom": 2.311, "share_of_its_oxygens_on_Si": 0.39, "share_of_its_oxygens_on_Hf": 0.55}}, "Si_O_Si_bridges": 40, "oxygens_on_one_Si": 15, "O_O_bonds": 0}, "HSE06_on_that_structure": {"slab_gap_eV": 3.047}, "structure_from_the_learned_potentials": {"cell_angstrom": [10.5, 10.5, 30.0], "elements": "O O O O Si O O Si O O O Si O O Si O O Si O O O O O O O O O O Si O Si O Si O O Si O Si O O O O Si O Si O O Si O O Si Si Si O O Si O O O O O Si Si O Si Si O Si Si Si O O O O O O O O O O O Hf Hf O Hf Hf O O O O O O O O O O O O O Hf O Hf O Hf O O O Hf O O O O Hf O O O O O Hf O Hf O Hf Hf Hf Hf Hf Hf Hf Hf O O O Hf Hf O O Hf O O O Hf O Hf Gd O Gd O Gd O O Gd Gd O O Gd O O O O O Gd O O Gd Gd O Gd O O O Gd O Gd", "tags": "101111010100111100110011010010011000100010010101010101110000000101001001112111112221212111222121222222121211122211112212112111112122122222221112111111111111111111111111111111", "positions_angstrom": [[1.423, 1.833, 9.793], [8.316, 8.392, 5.247], [4.371, 5.807, 12.159], [6.759, 9.152, 16.577], [1.192, 1.851, 11.456], [6.531, 6.581, 10.598], [6.318, 6.711, 5.068], [9.025, 1.463, 15.549], [1.421, 1.264, 5.322], [4.964, 1.832, 9.739], [6.534, 1.057, 5.747], [5.37, 5.598, 5.76], [6.016, 9.414, 13.851], [4.33, 5.379, 9.529], [9.77, 6.805, 13.185], [10.037, 1.886, 11.558], [9.181, 1.003, 5.388], [1.27, 0.757, 8.619], [7.771, 0.601, 14.964], [5.009, 1.99, 12.339], [0.269, 9.429, 5.523], [5.67, 9.144, 5.555], [8.65, 7.235, 12.056], [3.165, 7.589, 8.643], [2.613, 5.385, 7.363], [7.398, 1.995, 10.888], [7.86, 4.992, 7.924], [8.038, 2.604, 7.105], [5.275, 5.55, 10.86], [3.978, 0.631, 5.523], [2.709, 4.539, 5.979], [9.126, 6.278, 9.722], [6.523, 10.047, 15.237], [3.137, 3.019, 6.276], [5.168, 0.045, 7.82], [8.206, 8.943, 8.147], [1.4, 9.702, 9.148], [0.126, 0.5, 5.906], [1.202, 4.577, 5.387], [2.591, 0.856, 7.692], [1.716, 3.158, 12.278], [9.595, 8.329, 7.568], [6.825, 8.054, 5.829], [5.114, 0.396, 15.575], [2.78, 1.459, 6.191], [1.845, 0.532, 12.098], [8.992, 4.563, 5.585], [8.061, 7.181, 10.55], [10.44, 6.802, 5.594], [5.92, 4.056, 10.999], [10.389, 5.257, 6.067], [2.58, 8.681, 9.723], [3.793, 6.082, 8.204], [2.298, 8.031, 11.125], [9.241, 3.698, 9.84], [5.84, 2.456, 11.041], [3.939, 5.173, 5.091], [8.042, 10.459, 7.582], [7.034, 8.044, 7.458], [0.086, 0.824, 7.518], [4.993, 6.322, 7.16], [9.786, 8.22, 5.953], [7.77, 4.099, 6.575], [8.067, 8.646, 9.749], [9.235, 4.966, 8.794], [4.367, 0.538, 9.068], [6.305, 4.276, 5.916], [5.329, 0.082, 6.197], [8.764, 2.878, 11.197], [7.97, 1.132, 6.47], [10.423, 5.112, 7.702], [3.78, 9.893, 9.968], [7.272, 5.292, 16.642], [8.837, 1.897, 19.352], [5.719, 7.196, 24.878], [6.757, 3.476, 20.42], [4.222, 4.07, 21.114], [6.99, 0.226, 20.424], [1.231, 9.937, 16.025], [1.64, 0.272, 20.374], [8.482, 1.945, 23.115], [1.762, 8.942, 24.504], [4.348, 0.193, 23.405], [6.598, 1.915, 17.63], [9.596, 3.695, 23.405], [2.896, 3.712, 19.497], [5.76, 5.439, 22.922], [4.179, 2.128, 19.136], [9.407, 3.292, 21.333], [4.816, 7.232, 21.16], [8.161, 7.191, 24.93], [2.909, 0.192, 24.928], [3.233, 5.443, 23.116], [9.574, 5.195, 18.599], [0.468, 7.194, 24.876], [1.732, 3.368, 20.989], [5.719, 3.692, 24.88], [0.511, 8.941, 22.919], [2.91, 3.692, 24.932], [1.761, 5.442, 24.504], [8.161, 0.192, 24.928], [7.014, 8.941, 24.505], [2.035, 7.814, 20.694], [1.762, 1.94, 24.504], [3.304, 0.629, 17.365], [0.51, 5.443, 22.918], [7.29, 5.829, 19.501], [0.524, 9.067, 20.856], [2.902, 1.648, 14.639], [3.232, 1.944, 23.116], [8.484, 8.942, 23.115], [8.481, 5.444, 23.114], [8.914, 6.994, 19.391], [4.557, 9.03, 19.064], [10.004, 9.066, 19.059], [3.313, 3.566, 17.052], [8.16, 3.694, 24.932], [5.76, 1.934, 22.922], [3.408, 0.326, 19.469], [0.509, 1.934, 22.92], [2.616, 5.449, 16.508], [9.671, 7.439, 21.174], [7.012, 1.941, 24.506], [5.813, 9.085, 20.758], [4.798, 2.081, 16.851], [3.28, 7.238, 19.315], [0.354, 2.061, 20.55], [5.715, 5.283, 20.765], [4.347, 3.694, 23.408], [7.775, 1.959, 21.106], [2.91, 7.192, 24.93], [5.76, 8.94, 22.922], [9.703, 0.322, 21.34], [9.598, 0.193, 23.403], [7.012, 5.442, 24.506], [3.232, 8.942, 23.115], [0.469, 3.694, 24.874], [4.348, 7.194, 23.405], [5.72, 0.194, 24.878], [0.468, 0.193, 24.876], [0.531, 5.846, 12.736], [0.392, 8.609, 17.25], [7.222, 8.35, 19.316], [9.598, 7.193, 23.403], [7.836, 3.771, 18.497], [9.53, 0.788, 16.925], [0.914, 10.067, 13.859], [10.349, 1.5, 14.556], [6.231, 7.022, 17.633], [1.322, 2.408, 18.695], [4.412, 10.487, 21.214], [4.227, 0.149, 13.427], [7.184, 4.315, 14.701], [3.028, 5.372, 14.533], [9.116, 7.526, 17.325], [3.663, 3.452, 13.689], [4.019, 7.039, 16.848], [8.538, 3.71, 12.576], [2.163, 8.639, 18.179], [1.087, 6.882, 16.4], [2.935, 8.956, 14.071], [7.947, 10.499, 18.405], [8.688, 3.084, 15.633], [9.045, 5.805, 14.308], [2.549, 6.928, 12.964], [0.03, 3.808, 13.697], [4.822, 5.799, 19.021], [1.474, 1.909, 16.566], [0.895, 4.122, 15.801], [10.449, 8.161, 13.739], [2.281, 5.551, 18.649], [9.75, 5.586, 16.496], [5.358, 3.261, 15.14], [3.424, 9.167, 16.34]]}, "structure_after_r2SCAN": {"cell_angstrom": [10.5, 10.5, 30.0], "elements": "O O O O Si O O Si O O O Si O O Si O O Si O O O O O O O O O O Si O Si O Si O O Si O Si O O O O Si O Si O O Si O O Si Si Si O O Si O O O O O Si Si O Si Si O Si Si Si O O O O O O O O O O O Hf Hf O Hf Hf O O O O O O O O O O O O O Hf O Hf O Hf O O O Hf O O O O Hf O O O O O Hf O Hf O Hf Hf Hf Hf Hf Hf Hf Hf O O O Hf Hf O O Hf O O O Hf O Hf Gd O Gd O Gd O O Gd Gd O O Gd O O O O O Gd O O Gd Gd O Gd O O O Gd O Gd", "tags": "101111010100111100110011010010011000100010010101010101110000000101001001112111112221212111222121222222121211122211112212112111112122122222221112111111111111111111111111111111", "positions_angstrom": [[1.449, 1.921, 9.679], [8.316, 8.392, 5.247], [4.486, 5.686, 12.178], [6.56, 9.261, 16.297], [1.169, 1.922, 11.33], [6.487, 6.658, 10.532], [6.318, 6.711, 5.068], [8.937, 1.612, 15.336], [1.421, 1.264, 5.322], [4.906, 1.916, 9.602], [6.534, 1.057, 5.747], [5.37, 5.598, 5.76], [5.944, 9.587, 13.573], [4.266, 5.419, 9.555], [9.748, 6.911, 13.052], [10.016, 1.778, 11.375], [9.181, 1.003, 5.388], [1.27, 0.757, 8.619], [7.697, 0.724, 14.768], [5.022, 2.156, 12.166], [0.269, 9.429, 5.523], [5.67, 9.144, 5.555], [8.596, 7.367, 11.984], [3.194, 7.626, 8.549], [2.613, 5.385, 7.363], [7.39, 1.955, 10.697], [7.86, 4.992, 7.924], [8.038, 2.604, 7.105], [5.315, 5.548, 10.815], [3.978, 0.631, 5.523], [2.709, 4.539, 5.979], [9.078, 6.285, 9.705], [6.412, 10.203, 14.983], [3.137, 3.019, 6.276], [5.168, 0.045, 7.82], [8.206, 8.943, 8.147], [1.393, 9.703, 9.106], [0.126, 0.5, 5.906], [1.202, 4.577, 5.387], [2.591, 0.856, 7.692], [1.618, 3.268, 12.084], [9.595, 8.329, 7.568], [6.825, 8.054, 5.829], [5.03, 0.586, 15.316], [2.78, 1.459, 6.191], [1.893, 0.615, 11.914], [8.992, 4.563, 5.585], [8.021, 7.228, 10.505], [10.44, 6.802, 5.594], [6.063, 4.104, 10.71], [10.389, 5.257, 6.067], [2.602, 8.694, 9.65], [3.793, 6.082, 8.204], [2.326, 8.012, 11.02], [9.28, 3.666, 9.759], [5.868, 2.519, 10.862], [3.939, 5.173, 5.091], [8.042, 10.459, 7.582], [7.034, 8.044, 7.458], [0.086, 0.824, 7.518], [4.993, 6.322, 7.16], [9.786, 8.22, 5.953], [7.77, 4.099, 6.575], [8.053, 8.694, 9.73], [9.235, 4.966, 8.794], [4.307, 0.59, 9.007], [6.305, 4.276, 5.916], [5.329, 0.082, 6.197], [8.76, 2.807, 11.08], [7.97, 1.132, 6.47], [10.423, 5.112, 7.702], [3.765, 9.93, 9.912], [7.201, 5.437, 16.391], [8.738, 2.065, 19.11], [5.658, 7.406, 24.59], [6.687, 3.671, 20.195], [4.171, 4.251, 20.87], [6.886, 0.419, 20.194], [1.174, 10.087, 15.837], [1.559, 0.459, 20.132], [8.42, 2.155, 22.828], [1.7, 9.152, 24.216], [4.287, 0.403, 23.117], [6.516, 2.038, 17.394], [9.534, 3.905, 23.117], [2.846, 3.896, 19.295], [5.698, 5.65, 22.634], [4.109, 2.293, 18.914], [9.326, 3.485, 21.049], [4.732, 7.431, 20.881], [8.1, 7.401, 24.642], [2.848, 0.403, 24.641], [3.171, 5.653, 22.829], [9.507, 5.428, 18.43], [0.407, 7.405, 24.588], [1.671, 3.578, 20.763], [5.658, 3.902, 24.592], [0.45, 9.151, 22.631], [2.848, 3.902, 24.644], [1.7, 5.652, 24.216], [8.099, 0.402, 24.64], [6.952, 9.152, 24.218], [1.951, 8.028, 20.474], [1.7, 2.15, 24.216], [3.239, 0.786, 17.166], [0.448, 5.653, 22.63], [7.199, 6.039, 19.258], [0.436, 9.279, 20.604], [2.783, 1.764, 14.411], [3.171, 2.154, 22.828], [8.422, 9.152, 22.827], [8.42, 5.654, 22.826], [8.827, 7.212, 19.163], [4.457, 9.204, 18.811], [9.943, 9.226, 18.802], [3.259, 3.728, 16.871], [8.099, 3.904, 24.644], [5.698, 2.145, 22.634], [3.326, 0.508, 19.262], [0.448, 2.144, 22.632], [2.529, 5.587, 16.389], [9.586, 7.659, 20.919], [6.951, 2.151, 24.218], [5.733, 9.276, 20.505], [4.711, 2.224, 16.68], [3.2, 7.419, 19.149], [0.298, 2.269, 20.34], [5.655, 5.466, 20.521], [4.285, 3.904, 23.12], [7.689, 2.133, 20.871], [2.848, 7.402, 24.642], [5.699, 9.15, 22.634], [9.62, 0.517, 21.062], [9.537, 0.404, 23.115], [6.951, 5.652, 24.218], [3.171, 9.153, 22.827], [0.408, 3.905, 24.586], [4.286, 7.405, 23.117], [5.658, 0.404, 24.59], [0.407, 0.403, 24.588], [0.497, 5.986, 12.546], [0.332, 8.74, 17.019], [7.14, 8.549, 19.094], [9.536, 7.403, 23.115], [7.775, 3.938, 18.292], [9.492, 0.955, 16.699], [0.818, 10.214, 13.69], [10.246, 1.65, 14.324], [6.146, 7.167, 17.406], [1.261, 2.592, 18.502], [4.338, 10.671, 20.954], [4.106, 0.285, 13.181], [7.079, 4.438, 14.469], [2.888, 5.442, 14.398], [9.015, 7.72, 17.08], [3.623, 3.598, 13.523], [3.936, 7.128, 16.594], [8.515, 3.67, 12.417], [2.084, 8.74, 17.945], [1.014, 7.019, 16.17], [2.853, 9.073, 13.904], [7.878, 10.659, 18.177], [8.603, 3.225, 15.437], [9.008, 5.87, 14.093], [2.496, 7.045, 12.956], [0.001, 3.945, 13.592], [4.715, 5.942, 18.804], [1.366, 2.027, 16.401], [0.816, 4.241, 15.679], [10.414, 8.254, 13.637], [2.198, 5.732, 18.456], [9.657, 5.734, 16.314], [5.269, 3.393, 14.99], [3.417, 9.305, 16.168]]}, "run_times": ["melt and quench of 2 cells with the learned potential PET-MAD, 64 runs (174 atoms): 2,160 to 6,438 s each on 4 vCPUs (AMD EPYC, Intel Xeon).", "r²SCAN relaxation in VASP, 128 runs (174 atoms): 1,332 to 7,507 s each on 16 vCPUs (AMD EPYC, Intel Xeon).", "HSE06 single point in VASP, 4 runs (174 atoms): 1,498 to 1,744 s each on 16 vCPUs (AMD EPYC)."]}